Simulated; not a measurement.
{"defect": "a dangling bond on N, backed by two Si", "passivant": "H", "place": "3.2 Å into the amorphous Si₂N₂O from interface 2, Si(001) under Si₂N₂O", "stack": "Si₂N₂O on Si(001)", "series": ["one dangling bond's passivants (at H172, a dangling bond on N, backed by two Si) in a stack of Si₂N₂O on Si(001), by the passivant", "H on the dangling bonds in a stack of Si₂N₂O on Si(001)"], "model": "The clean cell has 244 atoms and is 11.5 × 11.5 Å in the plane. It repeats 18 Å of Si and 10 Å of amorphous Si₂N₂O, with no vacuum. In the plane the Si has r²SCAN's lattice constant (a = 5.444 Å). The film is one small, fully bonded network of about 2.9 g/cm³, which stands in for the glass. The channel's atoms with one, two and three bonds to O or N number 2, 6 and 1 at interface 1, and 2, 6 and 1 at interface 2. The cell is one of 48 networks that were annealed by switching bonds under a model of springs, with eight H atoms on chosen sorts of site. The learned potential PET-MAD relaxed the lowest, and r²SCAN chose among eight for a low energy, a clean gap, a small field in the channel and a usual density. The first choice broke bonds as it aged, and this is a later one. The cell was aged until 47 anneals and pushes with PET-MAD proposed nothing that r²SCAN put 0.01 eV lower. r²SCAN then relaxed its atoms and its period. A real interface has many local structures, and this is only one.", "method": "Plane-wave PAW DFT in our DFT code, with waves that fade out about a cutoff of 510 eV and end at 561, the one k-point (¼, ¼, ¼) and 0.01 eV of Gaussian smearing. The meta-GGA r²SCAN and the screened hybrid HSE06 each relaxed all the atoms, at a fixed lattice. The learned potential PET-MAD, which knows no charge, relaxed 11 starts of the bare defect and 14 with the passivant, and proposed their forms. Rough neutral single points, and then the relaxed states' orbitals, suggested which charges could be stable with the Fermi level between about -1.6 and 2.7 eV on HSE06's scale below. No charge past ±4 was tried, nor past ±2 in a cell that differs from the clean one only by an O atom or an added H. r²SCAN relaxed the likeliest forms, and any that were built by rule, with the charge +1, 0 or −1 when bare and 0 with the passivant. In each charge that the passivated one held, it also relaxed any new form among the lowest two that another learned potential found from those forms and 32 or more distortions. HSE06 relaxed the lowest of them, and further starts. Each charge's lowest state was then solved again with a free spin and a search for lower electronic states. A charge counts only if it stays at the defect, and its periodic images are removed by this study's own solution of Komsa and Pasquarello's model for layered dielectrics. The single points are only of the charges that HSE06 holds. So small a cell can't show a shallow level. A layer's band edges are calculated apart, in the same functional on a k-mesh, and lined up by the potential at its inner atoms. They are the bulk material's, and lack a thin layer's confinement, though a monolayer's are those of the lone sheet. A crystal's have r²SCAN's shift from spin–orbit coupling, which nothing else has, and a glass's lie in the tails of its bands. No energy has vibrations or temperature.", "known_errors": "Against 10 measured activation energies of H₂'s reaction with dangling bonds and of the H's loss, with zero-point terms, HSE06 was 0.35 eV off on average (16% of their size). That missed our marks, but beat predicting no change between like cases. The others' mean misses were: HISS 0.36 eV (17%), r²SCAN 0.39 eV (18%). At the Si and Ge of a channel, its barriers counted from H₂ in the gas were on average 0.33 eV too low (21%), and its energies to free an H atom 0.48 eV too high (18%). Some of the measured barriers count from H₂ dissolved in the oxide, which could move that first error by 0.1 eV (6%) either way. Those are all in Si, SiGe, SiC or SiO₂, and no other material's, passivant's or step's energy was checked. r²SCAN's anharmonic X–H stretches were on average 2.6% from 12 measured ones, some of them on free surfaces. That failed our check, as it did no better between like cases than predicting no change. Against 10 measured levels of dangling bonds at Si and SiC under SiO₂, HSE06 was 0.58 eV off on average (28% of the gap). That failed our check, as it did no better between like cases than predicting no change. On Si its +1/0 levels were on average 0.31 eV too low (28%), and its 0/−1 levels 0.13 eV too high (12%). On SiC those of a C adatom over a second-layer C, which may not be the measured centre, were 2.01 eV too high (62%). Against 46 measured levels of main-group defects in bulk crystals, placed in the middle of such stacks' channels, HSE06 gave a value for 43, and was 0.13 eV off on average (7% of the gap). That missed our marks, but beat predicting no change between like cases. Against 24 measured levels of transition metals placed likewise, HSE06 was 0.18 eV off on average (13% of the gap). That passed our check. Against 9 measured levels in insulators, which are less surely assigned, HSE06 gave a value for 7, and was 0.54 eV off on average (8% of the insulator's calculated gap), mostly too low. That missed our marks, but beat predicting no change between like cases. Against 36 measured valence offsets at insulators, HSE06 was 0.73 eV off on average (36% of their size), mostly too low. That missed our marks, but beat predicting no change between like cases. HSE06's isotropic hyperfine couplings were a median of 22% from 9 measured ones. That missed our marks, but beat predicting no change between like cases. A 4×4 k-mesh moved r²SCAN's formation energies of seven defects by up to 0.03 eV (about 1%) in a stack on Si that is 12 Å wide, and a Si vacancy's by 0.18 eV (about 5%) in one of 11 Å. The search for forms had one round unless the method says two, and it can miss a lower one, above all in a glass. After one round, a harder search put some charge over 0.1 eV lower in r²SCAN in 18 of 70 random defects, by 0.55 eV on average (19% of those formation energies) and up to 1.3. After two, a third round did so in 8 of 50 others, by 0.47 eV on average (23% of those formation energies) and up to 1.0. A state with fewer than two unpaired electrons had our DFT code's light search for lower electronic states, and its standard one lowered none of 180 such states. In 139 defects, VASP's r²SCAN levels on the same structures differed by 0.02 eV on average (0.8% of the first layer's HSE06 gap). In 73 cases drawn at random, a wider search from another seed found a passivated form over 0.1 eV lower in r²SCAN for 21, by up to 3.44 eV (74% of its binding energy). In 69 cases, VASP's r²SCAN binding energy on the same structures differed by 0.03 eV on average (0.5%).", "notes": ["The passivated site is the clean stack's own, which was built round this H.", "In each charge the search preferred forms in which the passivant stays as a cap on that atom. One with other bonds can be lower.", "The lone interstitial: In HSE06's charge +1 it brings the new bonds N126–Si211, N152–Si209 and N155–H245.", "Bare: The defect may have further levels in its own layer's wider gap, since a charge whose orbital lies in the bands of Si can't be kept on it here.", "Bare: At a level outside the gap of Si, one of the two charges would in time give its carrier to those bands. It stays at the defect here, since this thin cell's gap is wider or its own atoms hold it.", "With the passivant: No other charge was run, as no form had an orbital at the defect that could take one in that range. This cell can't show a shallow level.", "With the passivant: The defect may have further levels in its own layer's wider gap, since a charge whose orbital lies in the bands of Si can't be kept on it here."], "conventions": "Edges, levels and orbitals count from each functional's own valence edge of Si, where that layer comes nearest to the bare defect, though a lone interstitial inside that layer counts from the edge at its own place. A built-in field makes that edge vary with depth, which moves any energy that changes the charge. A binding energy is what it takes to remove the passivant, and a reaction energy is negative where passivation gives energy off. An energy at an edge or at mid-gap has the Fermi level there in Si, and each defect in its lowest held charge. Atoms keep their numbers in the clean stack, added ones follow those, and z runs across the layers. Each near atom is at its periodic image nearest the defect, so a bond may cross the cell's edge. An IAO charge is an atom's charge in our DFT code's intrinsic atomic orbitals.", "band_edges_eV": {"HSE06": {"Si": {"valence": 0.0, "conduction": 1.13}, "amorphous Si₂N₂O": {"valence": -1.67, "conduction": 3.34}}, "HISS": {"Si": {"valence": 0.0, "conduction": 1.41}, "amorphous Si₂N₂O": {"valence": -1.96, "conduction": 3.92}}, "TASK": {"Si": {"valence": 0.0, "conduction": 1.0}, "amorphous Si₂N₂O": {"valence": -1.55, "conduction": 3.75}}, "r²SCAN": {"Si": {"valence": 0.0, "conduction": 0.76}, "amorphous Si₂N₂O": {"valence": -1.31, "conduction": 2.76}}, "G₀W₀ from HSE06, in the bulk crystal, on HSE06's scale, with no like correction to the defect's levels": {"known_error": "G₀W₀'s edges aren't shown to be better than the hybrids'. It has no vertex terms or vibrations, its gap of Si is 1.41 eV, or 26% over the 1.12 measured at room temperature, and a start from r²SCAN made seven crystals' gaps 6 to 15% narrower.", "Si": {"valence": -0.55, "conduction": 0.86}}}, "binding_energy_eV": {"against a free H atom": {"with both in charge 0": {"HSE06": 5.13, "HISS": 5.22}, "at the valence edge": {"HSE06": 5.02, "HISS": 5.22, "r²SCAN": 4.7}, "at mid-gap": {"HSE06": 4.46, "HISS": 4.67, "r²SCAN": 4.32}, "at the conduction edge": {"HSE06": 3.9, "HISS": 3.97, "r²SCAN": 3.94}}, "against interstitial H, as found at one place 4.5 Å into the amorphous Si₂N₂O": {"at the valence edge, where HSE06 gives that the charge +1": {"HSE06": 1.36, "r²SCAN": 1.32}, "at mid-gap, where HSE06 gives that the charge +1": {"HSE06": 1.36, "r²SCAN": 1.32}, "at the conduction edge, where HSE06 gives that the charge +1": {"HSE06": 1.36, "r²SCAN": 1.32}}}, "reaction_energy_at_mid-gap_eV": {"exchanging atoms with H₂ molecules": {"HSE06": -2.19, "HISS": -2.41, "r²SCAN": -1.98}}, "effect on the gap of Si": {"bare, it has the charge −1 across the gap, as a fixed charge or an ionised acceptor; with the passivant, it is neutral across the gap": ["HSE06", "r²SCAN"], "bare, it has a deep level in the gap; with the passivant, it is neutral across the gap": ["HISS"]}, "lowest_held_charges_as_the_Fermi_level_rises_through_that_gap": {"bare": {"HSE06": ["−1"], "HISS": ["0", "−1"], "TASK": ["−1"], "r²SCAN": ["−1"]}, "passivated": {"HSE06": ["0"], "HISS": ["0"], "r²SCAN": ["0"]}}, "charge_transition_levels_eV": {"bare": {"+1/0": {"HSE06": -1.02, "HISS": -0.98, "TASK": -1.84}, "0/−1": {"HSE06": -0.11, "HISS": 0.16, "TASK": -0.58}}, "passivated": "No deep level was found."}, "agreement_of_the_functionals": {"spread_of_the_binding_energy_at_mid-gap": "0.35 eV, or 8% of HSE06's binding energy", "all_give_the_reaction_with_the_elements_one_sign": true, "all_give_one_effect_on_the_gap": false}, "bare_at_mid-gap_in_HSE06": [{"charge": "−1", "net_spin_moment_mu_B": 0, "atoms": [{"atom": "N171", "bonds_angstrom": {"Si219": 1.633, "Si187": 1.639}, "bond_angles_degrees": [115.8], "iao_charge": -1.19, "iao_charge_in_the_clean_stack": -1.05}], "largest_move_of_a_host_atom_angstrom": {"within 5 Å": 0.29, "beyond": 0.04}, "localised_orbitals": [{"eV": -0.72, "spin": "both", "filling": 1.0, "share_on_the_near_atoms": 0.55, "largest_shares": {"N171": 0.31, "N167": 0.11}}, {"eV": -0.53, "spin": "both", "filling": 1.0, "share_on_the_near_atoms": 0.53, "largest_shares": {"N171": 0.34}}], "included_correction_for_periodic_images_eV": 0.13}], "passivated_in_HSE06": [{"charge": "0", "net_spin_moment_mu_B": 0, "atoms": [{"atom": "N171", "bonds_angstrom": {"H172": 1.01, "Si219": 1.7, "Si187": 1.712}, "bond_angles_degrees": [114.5, 118.5, 122.4], "iao_charge": -1.05, "iao_charge_in_the_clean_stack": -1.05}, {"atom": "H172", "bonds_angstrom": {"N171": 1.01}, "iao_charge": 0.32, "iao_charge_in_the_clean_stack": 0.32}], "distances_across_the_defect_angstrom": {"N171–H172": 1.01}, "largest_move_of_a_host_atom_angstrom": {"within 5 Å": 0.01, "beyond": 0.0}, "included_correction_for_periodic_images_eV": 0.0, "near_atoms_angstrom": {"H172": [-0.1, -0.47, 0.16], "N171": [0.1, 0.47, -0.16], "Si187": [0.11, 1.64, 1.09], "Si219": [-0.17, 0.98, -1.75], "O232": [-1.87, -1.59, 0.76], "O233": [0.14, 0.79, 2.48], "H170": [1.48, -2.09, -1.36], "O228": [-1.69, 0.83, -2.24], "N122": [0.72, 0.25, -2.99], "N167": [-0.14, 2.69, -1.59], "N164": [-1.18, 2.74, 0.99], "N147": [1.56, 2.62, 1.17], "N127": [3.22, 0.69, -0.07], "O226": [2.78, -1.69, 1.13], "Si175": [-3.13, -1.54, -0.34], "H168": [0.73, 3.19, -1.56], "Si179": [-1.44, 3.27, -0.68], "Si200": [2.95, 1.64, 1.39], "Si198": [-1.77, -2.94, 1.67]}}], "hydrogen's_vibrations_in_r²SCAN": {"charge": "0", "stretches_with_only_that_bond's_atoms_moving_per_cm": [{"bond": "N171–H172", "length_angstrom": 1.012, "with_H": {"harmonic": 3545, "anharmonic_fundamental": 3396}, "with_D": {"harmonic": 2590, "anharmonic_fundamental": 2510}}], "harmonic_modes_of_its_H_with_all_other_atoms_held_per_cm": [429, 1097, 3432], "their_zero_point_energy_eV": {"H": 0.307, "D": 0.217}}, "run_times": ["r²SCAN relaxation in our DFT code, 20 runs (243 to 245 atoms): 43 to 1,125 s each on 16 vCPUs (AMD EPYC, AMD EPYC 9755, Intel Xeon, Intel Xeon 6975P-C).", "search of the defect's forms with the learned potential PET-MAD, 4 runs (243 to 245 atoms): 161 to 355 s each on 16 vCPUs (AMD EPYC, Intel Xeon).", "r²SCAN single point with a search for lower states in our DFT code, 4 runs (243 to 244 atoms): 87 to 202 s each on 16 vCPUs (AMD EPYC, Intel Xeon, Intel Xeon 6975P-C).", "r²SCAN rough single points on the proposed forms in our DFT code, 7 runs (243 to 245 atoms): 42 to 168 s each on 16 vCPUs (AMD EPYC, Intel Xeon).", "HSE06 relaxation in our DFT code, 5 runs (243 to 244 atoms): 200 to 1,348 s each on 16 vCPUs (AMD EPYC, Intel Xeon).", "HSE06 single point with a search for lower states in our DFT code, 2 runs (244 atoms): 364 to 517 s each on 32 vCPUs (AMD EPYC).", "HSE06 single point with a search for lower states in our DFT code, 6 runs (243 to 245 atoms): 29 to 52 s each on one H100.", "HISS single point with a search for lower states in our DFT code, 4 runs (243 to 244 atoms): 46 to 86 s each on one H100.", "HISS single point with a search for lower states in our DFT code (244 atoms): 365 s on 32 vCPUs (AMD EPYC).", "TASK single point with a search for lower states in our DFT code, 3 runs (243 atoms): 11 to 31 s each on one H100.", "TASK single point with a search for lower states in our DFT code (244 atoms): 93 s on 16 vCPUs (AMD EPYC).", "relaxations with a learned potential, and not DFT, 7 runs (244 to 245 atoms): 6 to 18 s each on one shared H100.", "r²SCAN displacements of hydrogen in our DFT code (244 atoms): 342 s on 16 vCPUs (AMD EPYC).", "r²SCAN relaxation in our DFT code, 17 runs (244 to 245 atoms): 11 to 24 s each on one H100.", "r²SCAN single point with a search for lower states in our DFT code, 3 runs (245 atoms): 11 to 17 s each on one H100.", "HSE06 relaxation in our DFT code, 4 runs (245 atoms): 17 to 26 s each on one H100."]}